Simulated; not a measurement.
{"formula": "SrAu2Al2", "space_group": "I4/mmm", "property": "Bader charges", "method": {"name": "r²SCAN, with Bader's analysis of the density", "program": "our DFT code", "known_error": "In our tests on over 100 crystals, our DFT code's and VASP's mean charges of an element differed by 0.01 e in the median, and by about 0.3 e at most, in perchlorates, where our DFT code's match a calculation with all the electrons."}, "notes": ["A Bader charge is not an oxidation state: in a salt it's usually smaller, and in an alloy it also counts how the atoms share the space.", "Our own script averages the atoms' charges, and gives any maximum of the density on a bond between two like atoms of a non-metal or metalloid to those atoms.", "Electrons between the atoms, as in an electride, count as an atom's unless the density has a maximum there.", "The values leave out spin–orbit coupling."], "values": {"mean_charges_e": {"Sr": 1.43, "Au": -2.34, "Al": 1.63}, "mean_basin_volumes_Å3": {"Sr": 18.9, "Au": 34.7, "Al": 9.5}}, "structure": {"cell": {"a": 4.353, "c": 11.326}, "sites": [["Sr", "2a", 0, 0, 0], ["Au", "4e", 0, 0, 0.3729], ["Al", "4d", 0, 0.5, 0.25]], "relaxed_in": "r²SCAN", "starting_structure": "a calculated one from the Open Quantum Materials Database"}, "ground_state": {"method": "r²SCAN", "program": "our DFT code", "energy_above_hull_meV_per_atom": 0, "magnetic_order": "none"}, "run_times": {"this_property": ["Our DFT code, r²SCAN single point with Bader charges (5 atoms, 864 k-points): 22 s on 4 vCPUs (Intel Xeon)."]}}